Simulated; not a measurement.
{"formula": "CdSnAsP", "space_group": "I2_12_12_1", "property": "large polarons", "method": {"name": "r²SCAN+rVV10, by Fröhlich's model and Feynman's solution of it, from the band masses, the Born charges and the vibrations at Γ, with the response to a field in r²SCAN", "program": "dft", "known_error": "In our tests on six simple semiconductors and halides, the electrons' coupling lay within 20% of the value that follows from measurements in five (listed by Devreese, arXiv:cond-mat/0004497) and was half of it in CuCl (whose measured phonon we took from memory), and holes, edges of d or f bands and compounds of Pb, Bi or Po weren't tested."}, "notes": ["Spin–orbit coupling is left out. Where an edge is made of the levels of Sn or As, other than s levels, it can change that carrier's mass severalfold, and the other values change with the mass.", "Masses are in electron masses, at the polar phonons' energy from each band edge, and α is the Fröhlich coupling. The model leaves out short-range forces, which can trap a carrier whatever its α."], "caution": "Some of these results are doubtful; see the notes after them.", "values": {"electron_frohlich_coupling": 0.059, "electron_polaron_binding_meV": 1.9, "electron_polaron_mass_m_e": 0.041, "hole_frohlich_coupling": 0.153, "hole_polaron_binding_meV": 4.9, "hole_polaron_mass_m_e": 0.27, "mean_longitudinal_polar_phonon_meV": 32}, "structure": {"cell": {"a": 5.97, "b": 6.038, "c": 11.778}, "sites": [["Cd", "4c", 0, 0.25, 0.1158], ["Sn", "4c", 0, 0.25, 0.6238], ["As", "4a", 0.2478, 0, 0.25], ["P", "4b", 0.25, 0.5122, 0]], "relaxed_in": "r²SCAN+rVV10", "starting_structure": "a calculated one, made by putting other elements into a structure from the Materials Project or the Crystallography Open Database and relaxing it with the learned potential PET-OMat"}, "ground_state": {"method": "r²SCAN+rVV10", "program": "dft", "energy_above_hull_meV_per_atom": 4, "magnetic_order": "none"}, "notes_on_the_results": {"notes": ["ε∞ is 12.34 and ε₀ is 15.0, and 1/ε∞ − 1/ε₀, as a mean over directions, is 0.0146. The longitudinal polar modes that screen most lie between 25 and 42 meV.", "Electrons, at Γ: the conductivity mass is 0.041, and α uses ⟨√m⟩² = 0.038. Summed over the polar modes, α is 0.06, and with a mean phonon of 32 meV the length √(ħ/2mω) is 55.7 Å. The polaron is bound by 1.9 meV, and its mass is 0.041.", "Holes, at Γ: the conductivity mass is 0.26, and α uses ⟨√m⟩² = 0.25. Summed over the polar modes, α is 0.15, and with a mean phonon of 32 meV the length √(ħ/2mω) is 21.9 Å. The polaron is bound by 4.9 meV, and its mass is 0.27. With the band's anisotropy, the coupling adds to the polaron's mass, to first order, as α = 0.18 would in a round band. By direction and band, the masses run from about 0.037 to 0.57 or more, so one mass stands for them only roughly.", "Each band within 0.12 eV of an edge is calculated out to 0.4 Å⁻¹ from it, and interpolated smoothly between the calculated directions. The conductivity mass is from the carriers' mean squared speed in those bands, by Boltzmann's weights. Their kT is set to two fifths of the phonons' energy, so that a parabolic band's current would be carried at that energy.", "For the coupling and the range of masses, a band is taken as a parabola in each direction, which understates α and the polaron's mass where it flattens further out. Where it doesn't reach the phonons' energy, the parabola is fitted where it comes nearest to that, and is rough. In the coupling, a split-off band counts by its Boltzmann factor at 300 K, or is left out if it's over 0.04 eV away and flat in some direction. A polaron's mass is the conductivity mass times the factor that Feynman's whole solution gives for the ellipsoid that best fits its band.", "With so narrow a calculated gap, ε∞ and a light band's mass can be far off, and the polarons' values with them.", "The remaining notes are on the crystal's structure and ground state.", "In r²SCAN+rVV10, a gap as narrow as this crystal's is often half the real one, or less."]}, "run_times": {"this_property": ["r²SCAN+rVV10 finite-difference Γ-point phonons with their ground state (8 atoms, 200 k-points): 4.7 min on 16 vCPUs (AMD EPYC).", "r²SCAN DFPT permittivity and Born charges with their ground state, 2 runs (8 atoms): 30 min (200 k-points, 8,400-point k-mesh for the field's response in a reduced basis) and 71 min (720 k-points, 5,376-point k-mesh for the field's response in a reduced basis) on 32 vCPUs.", "r²SCAN+rVV10 single point with band energies, 2 runs (8 atoms, 135 k-points): 20 s (bands at 56 k-points) and 79 s (bands at 169 k-points) on 4 vCPUs.", "Together these used 55 vCPU-hours."]}}